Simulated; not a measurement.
{"material": "amorphous SiO₂/largely crystalline HfO₂ with an oxide layer of 75% Mo and 25% Gd", "family": "dipole layers between amorphous silica and largely crystalline hafnia", "design": {"dopant": "Mo", "codopant": "Gd", "share": 25}, "added_cations_1e14_per_cm2": {"Gd": 1.81, "Mo": 5.44}, "method": "Learned potentials made this structure. NEP89 quenched the two films, and PET-MAD relaxed them, and then, with every mass set to 25 u, melted the middle of the stack at 5000 K, held it at 3200 K for 4.5 ps, cooled it to 1400 K in 9 ps and then to 100 K, and relaxed it. r²SCAN in VASP at 420 eV (PAW, Γ point, dipole correction) then relaxed it for up to 12 steps, towards 0.12 eV/Å. Atoms tagged 0 stayed where the potentials put them, and those tagged 2 moved as one body. A threshold shift is the vacuum step of a blank, which is the same stack with a layer of HfO₂, less this stack's. The learned potential is poor for open 4f shells, so it melted Y in place of Gd, and only the DFT relaxation tells the two apart. There Gd is trivalent, with its 4f electrons held in the core, so their levels are left out of the gap. Our DFT code has no PAW file of Eu, Gd or Yb with 4f in the core, so VASP calculated these cells. The undoped ones are our DFT code's.", "check_against_measurements": "This method missed its check: for six elements, differences between mean shifts were 0.32 V off, where 0.25 was allowed and predicting no change gives 0.44. That supports a large change's direction, and not its size. The other quantities are unchecked. Measured with Gd alone, in other stacks: about −0.35 V from a cap of unknown dose, though +0.11 V without the gate's silicon overlayer (Caraveo-Frescas et al., Applied Physics Letters, 2012). No measured shift was compared for Mo.", "limits": "There is no silicon channel, gate metal or fixed charge, and the layer was put at the interface by hand. The potentials have no explicit long-range electrostatics. PET-MAD's energies favour large dipoles more than r²SCAN's do, so it probably exaggerates differences between layers. The slab's free faces can set its gap. The melt's height is fixed by an assumed volume for each oxide, which the added thickness mostly repeats.", "note": "This is one small glass. Its step scatters from glass to glass by 0.6 to 1.2 V, depending on the layer, so only the mean of many is a prediction. A state's shares are of its weight inside VASP's PAW spheres, and another division would give other shares.", "zero_of_the_shifts": "The blank only adds HfO₂ to HfO₂, which should shift nothing, yet its vacuum step lies 0.26 ± 0.05 V from that of the stack with no layer, for an unknown cause. So the zero of these shifts is unsure by about that much, and those from the blank were mostly more negative than the measured ones.", "threshold_shift_of_all_cells_V": {"mean": -0.372, "standard_error": 0.076, "cells": 127, "mean_from_the_stack_with_no_layer": -0.111}, "r2SCAN": {"vacuum_step_hafnia_less_silica_eV": 0.16, "slab_gap_eV": 1.53, "highest_filled_state_shares": {"Si": 0.0, "O": 0.95, "Hf": 0.05, "Mo": 0.0, "Gd": 0.0}, "lowest_empty_state_shares": {"Si": 0.01, "O": 0.3, "Hf": 0.0, "Mo": 0.68, "Gd": 0.0}, "threshold_shift_V": -2.562, "largest_force_left_eV_per_angstrom": 0.08, "dopants": {"Gd": {"effective_coordination_number": 5.16, "oxygen_bond_angstrom": 2.284, "share_of_its_oxygens_on_Si": 0.4, "share_of_its_oxygens_on_Hf": 0.4}, "Mo": {"effective_coordination_number": 4.31, "oxygen_bond_angstrom": 1.812, "share_of_its_oxygens_on_Si": 0.22, "share_of_its_oxygens_on_Hf": 0.48}}, "Si_O_Si_bridges": 42, "oxygens_on_one_Si": 12, "O_O_bonds": 0}, "structure_from_the_learned_potentials": {"cell_angstrom": [10.5, 10.5, 30.0], "elements": "Si O O O O O Si Si Si O O Si O O O O Si O Si O O Si Si O O O Si O O Si O O Si Si O Si O Si O O Si Si Si O O O O O Si O O O O O O O O O Si O O O Si O Si O Si O O O Si O Hf Hf Hf O O O O O O O O O O O O Hf Hf Hf O O Hf Hf Hf O Hf Hf O Hf Hf O O O O O Hf O O O Hf Hf O Hf O O O Hf O Hf O O O O O O O O Hf O O O O O O Hf Hf Hf O Hf O O O O O O Mo O O Mo Gd O O Mo O O O O Mo O O O Gd O Mo O O O O O O O Mo", "tags": "11100010111010010101100000010100011110001100100101010010101101101001010122221122211221111112112221212121112211112111221221111222221221212221112211111111111111111111111111111", "positions_angstrom": [[9.432, 5.322, 11.227], [8.986, 5.42, 9.675], [3.515, 7.776, 9.693], [1.648, 9.165, 5.429], [3.771, 7.743, 5.052], [7.476, 1.032, 5.692], [1.537, 3.691, 10.976], [8.667, 5.42, 8.106], [6.512, 4.735, 11.85], [1.718, 2.079, 11.175], [1.524, 2.69, 18.849], [5.131, 8.196, 5.838], [2.376, 9.906, 11.04], [7.151, 5.95, 7.986], [3.136, 3.356, 6.995], [6.567, 1.373, 10.021], [9.757, 3.975, 6.083], [8.065, 5.019, 12.111], [4.71, 3.02, 6.967], [4.471, 2.45, 11.11], [1.928, 4.076, 9.385], [0.182, 9.459, 6.045], [2.316, 7.725, 5.748], [6.136, 0.165, 7.715], [9.752, 8.157, 5.708], [8.655, 4.036, 7.272], [6.038, 0.501, 6.155], [3.162, 6.834, 12.725], [9.465, 2.635, 5.278], [2.69, 5.445, 13.459], [4.958, 1.707, 6.029], [1.26, 6.576, 5.329], [10.224, 6.617, 5.893], [3.715, 9.12, 10.594], [2.383, 4.412, 12.201], [5.626, 2.72, 9.991], [9.195, 8.388, 15.556], [5.891, 5.716, 6.997], [1.317, 1.88, 8.296], [0.708, 3.971, 6.8], [6.049, 10.498, 9.274], [5.014, 2.295, 12.636], [0.189, 0.71, 8.455], [9.818, 6.382, 7.465], [5.598, 6.072, 11.85], [0.458, 9.828, 7.621], [9.933, 0.17, 5.33], [4.533, 10.208, 9.716], [9.016, 1.282, 6.046], [10.485, 4.071, 11.217], [6.062, 6.858, 5.823], [0.108, 0.342, 10.009], [9.345, 1.273, 7.666], [4.539, 5.926, 7.888], [3.863, 1.968, 13.732], [2.402, 7.455, 7.358], [4.695, 8.664, 11.834], [9.585, 5.311, 5.155], [7.524, 1.14, 17.662], [5.91, 0.898, 12.638], [4.741, 8.423, 7.409], [7.414, 9.017, 13.021], [1.211, 0.542, 11.198], [5.104, 2.772, 8.511], [4.74, 7.221, 12.641], [5.697, 9.625, 5.332], [1.774, 3.389, 7.865], [10.046, 6.601, 11.962], [5.662, 4.224, 6.397], [6.414, 4.056, 10.366], [3.788, 7.325, 8.165], [7.004, 9.475, 10.152], [4.372, 4.456, 24.509], [7.872, 9.709, 24.527], [6.122, 1.792, 23.412], [7.872, 0.677, 23.134], [2.787, 2.096, 21.312], [4.249, 2.388, 18.929], [6.124, 8.414, 24.896], [4.373, 3.203, 22.924], [7.876, 8.458, 22.941], [2.495, 7.385, 21.347], [7.64, 2.275, 16.513], [6.12, 5.603, 24.941], [6.119, 0.358, 24.948], [0.561, 0.235, 17.459], [6.135, 1.898, 21.291], [4.206, 8.146, 20.666], [0.854, 8.498, 20.71], [10.042, 9.109, 17.303], [0.643, 1.587, 14.98], [4.372, 0.676, 23.127], [5.85, 5.81, 19.257], [3.259, 4.089, 18.093], [4.372, 9.71, 24.524], [0.872, 0.677, 23.127], [0.872, 4.458, 24.514], [0.983, 2.089, 16.938], [4.375, 8.456, 22.94], [4.267, 0.45, 18.379], [7.871, 4.456, 24.512], [8.304, 10.237, 17.248], [2.622, 0.36, 24.945], [10.024, 5.922, 18.151], [3.672, 7.003, 16.16], [2.102, 3.781, 16.405], [2.624, 7.046, 23.421], [9.619, 3.164, 24.887], [9.608, 2.048, 21.274], [0.98, 10.435, 20.477], [4.566, 3.126, 20.851], [0.971, 1.84, 20.598], [9.625, 8.416, 24.897], [0.75, 5.304, 16.516], [6.021, 0.487, 17.628], [6.298, 4.284, 20.523], [7.873, 5.932, 23.129], [9.622, 1.795, 23.416], [7.597, 7.091, 19.329], [9.624, 7.047, 23.422], [2.624, 5.605, 24.942], [8.939, 4.718, 20.359], [9.996, 8.322, 19.116], [9.895, 7.049, 21.199], [2.174, 5.804, 17.976], [2.624, 3.164, 24.879], [0.868, 3.204, 22.93], [9.623, 0.359, 24.948], [2.622, 1.793, 23.41], [7.872, 3.204, 22.927], [6.273, 7.249, 16.404], [9.622, 5.604, 24.942], [0.874, 5.929, 23.128], [4.42, 7.286, 18.772], [0.873, 8.455, 22.94], [7.826, 2.914, 20.732], [0.872, 9.711, 24.523], [6.123, 7.047, 23.42], [6.121, 3.162, 24.881], [8.173, 4.2, 16.513], [0.461, 0.261, 12.602], [3.117, 1.359, 16.59], [4.374, 5.929, 23.123], [2.622, 8.417, 24.894], [8.57, 0.707, 11.875], [8.557, 0.374, 14.544], [2.801, 7.764, 17.528], [5.732, 6.974, 21.057], [4.41, 10.014, 20.046], [3.634, 0.578, 15.0], [10.071, 7.004, 14.049], [9.249, 2.819, 13.457], [5.943, 3.587, 12.888], [9.844, 1.272, 13.78], [4.006, 5.087, 14.381], [2.55, 9.934, 14.414], [5.44, 7.364, 14.095], [9.445, 5.546, 15.478], [5.315, 5.988, 15.584], [2.173, 8.4, 19.155], [4.845, 4.985, 17.218], [5.206, 10.347, 15.059], [7.177, 9.184, 15.477], [7.355, 4.907, 18.087], [9.141, 6.329, 19.636], [1.41, 5.758, 14.448], [3.504, 9.414, 17.175], [1.116, 7.737, 16.677], [3.952, 4.802, 19.857], [10.104, 3.55, 16.944], [6.651, 4.868, 15.216], [7.928, 1.816, 19.063], [7.157, 10.281, 11.864]]}, "structure_after_r2SCAN": {"cell_angstrom": [10.5, 10.5, 30.0], "elements": "Si O O O O O Si Si Si O O Si O O O O Si O Si O O Si Si O O O Si O O Si O O Si Si O Si O Si O O Si Si Si O O O O O Si O O O O O O O O O Si O O O Si O Si O Si O O O Si O Hf Hf Hf O O O O O O O O O O O O Hf Hf Hf O O Hf Hf Hf O Hf Hf O Hf Hf O O O O O Hf O O O Hf Hf O Hf O O O Hf O Hf O O O O O O O O Hf O O O O O O Hf Hf Hf O Hf O O O O O O Mo O O Mo Gd O O Mo O O O O Mo O O O Gd O Mo O O O O O O O Mo", "tags": "11100010111010010101100000010100011110001100100101010010101101101001010122221122211221111112112221212121112211112111221221111222221221212221112211111111111111111111111111111", "positions_angstrom": [[9.476, 5.269, 11.219], [9.022, 5.373, 9.663], [3.527, 7.753, 9.697], [1.648, 9.165, 5.429], [3.771, 7.743, 5.052], [7.476, 1.032, 5.692], [1.59, 3.647, 10.956], [8.667, 5.42, 8.106], [6.569, 4.647, 11.856], [1.772, 2.035, 11.134], [1.585, 2.533, 18.787], [5.131, 8.196, 5.838], [2.426, 9.869, 11.06], [7.151, 5.95, 7.986], [3.136, 3.356, 6.995], [6.609, 1.339, 9.986], [9.757, 3.975, 6.083], [8.124, 4.926, 12.093], [4.71, 3.02, 6.967], [4.513, 2.36, 11.094], [1.956, 4.068, 9.37], [0.182, 9.459, 6.045], [2.316, 7.725, 5.748], [6.136, 0.165, 7.715], [9.752, 8.157, 5.708], [8.655, 4.036, 7.272], [6.038, 0.501, 6.155], [3.255, 6.759, 12.749], [9.465, 2.635, 5.278], [2.803, 5.335, 13.432], [4.958, 1.707, 6.029], [1.26, 6.576, 5.329], [10.224, 6.617, 5.893], [3.76, 9.075, 10.62], [2.478, 4.353, 12.142], [5.658, 2.676, 9.979], [9.206, 8.245, 15.528], [5.891, 5.716, 6.997], [1.317, 1.88, 8.296], [0.708, 3.971, 6.8], [6.076, 10.462, 9.27], [5.06, 2.173, 12.619], [0.189, 0.71, 8.455], [9.818, 6.382, 7.465], [5.672, 5.998, 11.86], [0.458, 9.828, 7.621], [9.933, 0.17, 5.33], [4.568, 10.164, 9.73], [9.016, 1.282, 6.046], [10.539, 4.024, 11.21], [6.062, 6.858, 5.823], [0.148, 0.306, 9.997], [9.345, 1.273, 7.666], [4.539, 5.926, 7.888], [3.89, 1.821, 13.686], [2.402, 7.455, 7.358], [4.763, 8.589, 11.834], [9.585, 5.311, 5.155], [7.606, 0.992, 17.542], [5.956, 0.775, 12.595], [4.741, 8.423, 7.409], [7.492, 8.867, 12.973], [1.255, 0.503, 11.186], [5.104, 2.772, 8.511], [4.835, 7.15, 12.67], [5.697, 9.625, 5.332], [1.774, 3.389, 7.865], [10.087, 6.556, 11.932], [5.662, 4.224, 6.397], [6.443, 4.012, 10.352], [3.788, 7.325, 8.165], [7.03, 9.407, 10.101], [4.461, 4.27, 24.37], [7.961, 9.523, 24.388], [6.21, 1.606, 23.273], [7.961, 0.491, 22.996], [2.89, 1.901, 21.191], [4.304, 2.208, 18.814], [6.212, 8.228, 24.758], [4.462, 3.017, 22.785], [7.964, 8.272, 22.803], [2.594, 7.264, 21.198], [7.787, 2.12, 16.391], [6.208, 5.418, 24.803], [6.207, 0.172, 24.809], [0.635, 0.068, 17.322], [6.225, 1.732, 21.171], [4.325, 8.006, 20.591], [0.918, 8.351, 20.618], [10.112, 8.944, 17.233], [0.633, 1.516, 14.929], [4.461, 0.49, 22.988], [5.921, 5.629, 19.161], [3.282, 3.911, 18.057], [4.46, 9.525, 24.385], [0.96, 0.491, 22.989], [0.96, 4.272, 24.376], [1.023, 1.949, 16.89], [4.463, 8.27, 22.802], [4.35, 0.295, 18.23], [7.959, 4.27, 24.374], [8.38, 10.07, 17.21], [2.711, 0.174, 24.806], [10.074, 5.805, 18.028], [3.709, 6.826, 16.048], [2.167, 3.603, 16.357], [2.712, 6.86, 23.282], [9.707, 2.978, 24.749], [9.676, 1.875, 21.152], [1.05, 10.28, 20.376], [4.663, 2.934, 20.739], [1.056, 1.682, 20.542], [9.714, 8.231, 24.759], [0.831, 5.15, 16.449], [6.085, 0.365, 17.41], [6.374, 4.1, 20.388], [7.961, 5.746, 22.99], [9.71, 1.609, 23.277], [7.645, 6.902, 19.227], [9.712, 6.862, 23.284], [2.712, 5.419, 24.803], [8.998, 4.554, 20.213], [10.031, 8.181, 19.046], [9.994, 6.875, 21.095], [2.228, 5.639, 17.912], [2.712, 2.979, 24.741], [0.956, 3.018, 22.792], [9.712, 0.174, 24.81], [2.711, 1.608, 23.272], [7.96, 3.019, 22.788], [6.319, 7.061, 16.447], [9.71, 5.419, 24.804], [0.962, 5.743, 22.989], [4.443, 7.11, 18.685], [0.961, 8.269, 22.802], [7.912, 2.753, 20.621], [0.961, 9.525, 24.384], [6.211, 6.861, 23.282], [6.21, 2.976, 24.742], [8.262, 4.059, 16.39], [0.496, 0.234, 12.576], [3.133, 1.174, 16.509], [4.462, 5.744, 22.985], [2.711, 8.231, 24.756], [8.605, 0.594, 11.852], [8.595, 0.205, 14.506], [2.877, 7.598, 17.455], [5.811, 6.79, 20.932], [4.527, 9.83, 19.864], [3.613, 0.388, 14.909], [10.236, 6.96, 14.052], [9.169, 2.726, 13.468], [6.012, 3.455, 12.85], [9.821, 1.185, 13.75], [4.129, 4.924, 14.298], [2.503, 9.77, 14.298], [5.554, 7.286, 14.11], [9.548, 5.408, 15.391], [5.378, 5.806, 15.587], [2.152, 8.262, 18.999], [4.864, 4.79, 17.123], [5.175, 10.151, 14.896], [7.146, 8.991, 15.49], [7.373, 4.724, 17.93], [9.213, 6.186, 19.535], [1.524, 5.588, 14.413], [3.588, 9.251, 17.056], [1.161, 7.555, 16.544], [4.04, 4.62, 19.763], [10.176, 3.429, 16.9], [6.737, 4.737, 15.126], [7.969, 1.667, 18.949], [7.198, 10.142, 11.849]]}, "run_times": ["melt and quench of 2 cells with the learned potential PET-MAD, 64 runs (173 atoms): 2,677 to 6,083 s each on 4 vCPUs (AMD EPYC, Intel Xeon).", "r²SCAN relaxation in VASP, 128 runs (173 atoms): 1,698 to 10,120 s each on 16 vCPUs (AMD EPYC, Intel Xeon).", "HSE06 single point in VASP, 4 runs (173 atoms): 1,449 to 2,208 s each on 16 vCPUs (AMD EPYC, Intel Xeon)."]}